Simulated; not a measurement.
{"formula": "HfZrAu6", "space_group": "Pmm2", "property": "Mössbauer parameters", "of": {"nucleus": "197Au"}, "method": {"name": "r²SCAN", "program": "dft", "known_error": "Those of linear gold(I) were 11 to 38% too small, and those of square-planar gold(III) up to 1.9 mm/s off, most of all where the measured one is near zero."}, "notes": ["Spin–orbit coupling is left out, which can move the gradients at and beside Hf and Au. In our tests it moved some heavy elements' by next to nothing, and Bi's in Bi₂Se₃ by over half.", "The line was fitted to shifts from −1.47 to +2.45 mm/s, so one outside that range may be further off."], "structure": {"cell": {"a": 4.831, "b": 6.098, "c": 4.918}, "sites": [["Hf", "1a", 0, 0, 0], ["Zr", "1d", 0.5, 0.5, 0.3217], ["Au", "1b", 0, 0.5, 1.0013], ["Au", "1c", 0.5, 0, 0.3173], ["Au", "2g", 0, 0.2506, 0.4965], ["Au", "2h", 0.5, 0.2452, 0.8247]], "relaxed_in": "r²SCAN", "starting_structure": "a calculated one from the Open Quantum Materials Database"}, "values": {"sites": {"Au1": {"isomer_shift_mm_per_s": null, "quadrupole_splitting_mm_per_s": 1.12, "Vzz_1e21_V_per_m2": 10.1, "asymmetry": 0.48, "Vzz_axis": "along a"}, "Au2": {"isomer_shift_mm_per_s": null, "quadrupole_splitting_mm_per_s": 1.15, "Vzz_1e21_V_per_m2": 10.3, "asymmetry": 0.58, "Vzz_axis": "along a"}, "Au3": {"isomer_shift_mm_per_s": null, "quadrupole_splitting_mm_per_s": 0.67, "Vzz_1e21_V_per_m2": 6.26, "asymmetry": 0.15, "Vzz_axis": "towards a neighbouring Au"}, "Au4": {"isomer_shift_mm_per_s": null, "quadrupole_splitting_mm_per_s": 0.68, "Vzz_1e21_V_per_m2": 6.38, "asymmetry": 0.09, "Vzz_axis": "at 71° to its shortest bond (to Au)"}}}, "ground_state": {"method": "r²SCAN", "program": "dft", "energy_above_hull_meV_per_atom": 0, "magnetic_order": "none"}, "notes_on_the_results": {"notes": ["The parameters are for atoms at rest. Velocities are for the γ ray of 77.3 keV. The splitting has the sign of eQVzz, for the ground level's tabulated quadrupole moment Q of +547 mb (Stone, IAEA, INDC(NDS)-0833, 2021). A site's number counts its element's sites in the structure's order.", "At Au1 the isomer shift comes out as +2.58 mm/s.", "At Au2 the isomer shift comes out as +2.52 mm/s.", "At Au3 the isomer shift comes out as +3.24 mm/s.", "At Au4 the isomer shift comes out as +3.22 mm/s.", "By Löwdin's projections in the DFT code, Au1's d orbitals hold 9.62 electrons, and dxy + dx²−y² − (dxz + dyz)/2 − dz² is +0.01, with z along the axis of Vzz; Au2's d orbitals hold 9.62 electrons, and dxy + dx²−y² − (dxz + dyz)/2 − dz² is +0.02, with z along the axis of Vzz; Au4's d orbitals hold 9.61 electrons, and dxy + dx²−y² − (dxz + dyz)/2 − dz² is −0.03, with z along the axis of Vzz. These counts move charge from anions to cations, so they compare only between sites with like neighbours, and to about 0.03 electron. A positive imbalance makes Vzz more positive, but uneven p orbitals, which aren't counted, often outweigh it.", "The isomer shift is against a source in Pt, from the density at the nucleus by a straight line that is fitted to the measured shifts of 12 sites. It misses those by nearly a fifth of their range, so the shift isn't given as a value."]}, "run_times": {"this_property": ["r²SCAN single point with electric field gradients (8 atoms, 2,772 k-points): 12 min on 4 vCPUs (Intel Xeon).", "r²SCAN single point with electric field gradients on a coarser k-mesh as a check (8 atoms, 1,296 k-points): 4.3 min on 4 vCPUs (Intel Xeon).", "r²SCAN single point (8 atoms, 588 k-points): 70 s on 4 vCPUs (AMD EPYC).", "Together these used 70 vCPU-minutes."]}}